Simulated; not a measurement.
{"formula": "CsV2MoO8", "space_group": "P-1", "property": "altermagnetism and spin splitting", "method": {"name": "r²SCAN+U (U = 1 eV on V and 2.7 eV on Mo)", "program": "dft", "known_error": "Its classing of a given order agreed with a second analysis for all 137 antiferromagnets in our tests, so it is as sure as the calculated order and structure."}, "notes": ["The remaining notes are on the crystal's structure and ground state.", "The gap in r²SCAN+U may be too narrow, but a U on Mo or W can also open a gap in a crystal that is really a metal.", "r²SCAN+U can choose the wrong magnetic order, or give one to a crystal that really has none.", "A U can give moments to a compound with one d electron that really has none, as it does the metal SrVO₃, and VO₂, whose ions really pair.", "With a U, an order of the d orbitals can distort a crystal far more than it really does."], "structure": {"cell": {"a": 5.395, "b": 5.426, "c": 8.459, "alpha": 86.92, "beta": 87.64, "gamma": 62.38}, "sites": [["Cs", "1a", 0, 0, 0], ["V", "2i", 0.3588, 0.3632, 0.3074], ["Mo", "1b", 0, 0, 0.5], ["O", "2i", 0.2001, 0.2124, 0.4282], ["O", "2i", 0.2183, 0.715, 0.3436], ["O", "2i", 0.2725, 0.8064, 0.6553], ["O", "2i", 0.314, 0.3332, 0.123]], "relaxed_in": "r²SCAN+U (U = 1 eV on V and 2.7 eV on Mo)", "starting_structure": "a calculated one from the Alexandria database"}, "values": {"is_altermagnet": false, "largest_spin_moment_within_a_sphere_μB": 0.49}, "ground_state": {"method": "r²SCAN+U", "program": "dft", "energy_above_hull_meV_per_atom": 19, "magnetic_order": "antiferromagnetic"}, "notes_on_the_results": {"notes": ["In the calculated order, spins are opposed in all of the Mo–Mo pairs at 5.39 Å and in all at 5.43 Å. The real crystal's pattern can be another.", "It isn't an altermagnet, since a translation takes one spin's atoms to the other's, which makes the two spins' bands the same at every k-point. None of the orders that were searched is one.", "The remaining notes are on the crystal's structure and ground state.", "The crystal's relaxation began in space group P-3m1 with 12 atoms in the primitive cell, and didn't keep that symmetry."]}}